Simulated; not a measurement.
{"material": "monolayer antimonene on Ag(110)", "family": "contacts to monolayer semiconductors", "design": {"channel": "antimonene", "contact": "Ag", "face": "(110)"}, "system": "monolayer antimonene on Ag(110)", "channel": "antimonene", "contact": "Ag", "contact_structure": "fcc", "contact_face": "(110)", "method": "One unstrained sheet on a slab of the contact, relaxed in r²SCAN+rVV10 by our DFT code, with 0.1 eV of Gaussian smearing, from a structure that the learned potential PET-MAD had chosen and relaxed. The Fermi level and the electrostatic potential are from r²SCAN+rVV10 single points in our DFT code. The work of separation is from r²SCAN+rVV10 single points on the whole and its two parts, in our DFT code. The free sheet's HSE06 band edges, from our DFT code, with corrections for spin–orbit coupling and the k-mesh from r²SCAN+rVV10 in VASP 6.6.1 (our patched build), are placed by the electrostatic potential at the sheet's innermost atoms. The values are the cells' weighted mean. The sheet can shift the work function even of this contact's underside, so that is taken from a single point on each bare slab, with the contact's atoms left in place, in r²SCAN+rVV10 in our DFT code. The change in the vacuum level is counted from that bare underside too, so it includes any change that the sheet makes by moving the contact's top atoms.", "check_against_measurements": {"summary": "Against published spectra of 18 monolayers on clean conductors (such as those of Bruix et al.), hole barriers were 0.20 eV off (root mean square, and 0.64 at worst), and the change from one channel to another 0.13 eV off, while three monolayer transistors' electron barriers (Xing et al. and Liu et al.) were 0.16 to 0.63 eV under the calculated ones. The change from one contact to another is much less sure: in those spectra it was 0.23 eV off, no better than predicting no change (0.20), and in devices, mostly of thicker flakes that were calculated as one sheet, it was 0.34 eV off against 0.42, a gain that rests on one laboratory's series, with only 5 of 14 large calculated changes measured at half their size or more. One more measured contact gave no result, as its relaxation didn't settle. A later comparison, with one spectrum each of MoSSe, WSSe, PtTe₂, phosphorene, arsenene and PbI₂ (such as that of Sakano et al.), was worse: their hole barriers were 0.38 eV off (0.73 for phosphorene), and a change of channel 0.41 eV, against 0.73 for predicting none. Beyond those, only the dichalcogenides of Mo and W, PtSe₂, InSe and GaSe were compared. The other properties, the metallic compounds and most of the other contacts weren't.", "properties": {"electron barrier": {"bar": "missed, with an error of 0.23 eV in a change of contact in spectra, against 0.20 for predicting no change, though it met the bar in devices and, over all the spectra, for a change of channel", "least_change_taken_as_resolved": "0.45 eV"}, "hole barrier": {"bar": "missed, with an error of 0.23 eV in a change of contact in spectra, against 0.20 for predicting no change, though it met the bar in devices and, over all the spectra, for a change of channel", "least_change_taken_as_resolved": "0.45 eV"}}, "failed": {"a barrier's change between two contacts, against spectra": "an error in a change of 0.23 eV, against a bar of 0.40 and 0.20 for predicting no change, though it beat that against devices"}}, "limits": "This is an ideal, clean and static contact to an undoped sheet, unlike a metal that is evaporated straight onto one. The free sheet's edges are moved rigidly, which leaves out the contact's screening of the gap and the mixing of their states. Barriers read from transistors can be far lower. Only pure Fe, Co and Ni have spin, and no charge density wave is looked for, though a contact's free top layer can relax into one. A thin slab's work function and the change in its vacuum level swing with its thickness, and the sheet can settle differently on each slab. Here the two slabs' changes are 0.23 eV apart (5.4% of the work function).", "caution": "Some of these results are doubtful; see the notes after them.", "definitions": "The electron barrier is the sheet's conduction edge less the Fermi level, and the hole barrier the Fermi level less its valence edge. The spacing is between the two facing planes of atoms. The work of separation parts the two without letting either relax.", "free_sheet": {"structure": "buckled honeycomb", "lattice_A": [4.071, 4.071], "ionisation_energy_eV": 4.9, "electron_affinity_eV": 3.431}, "values": {"electron_barrier_eV": 0.629, "hole_barrier_eV": 0.84, "work_function_of_slab_underside_eV": 4.189, "vacuum_level_change_on_adding_sheet_eV": -0.066, "rigid_work_of_separation_J_per_m2": 0.913, "spacing_between_outer_planes_A": 2.39}, "cells": [{"contact_thickness": "6 planes", "contact_strains": [-0.0014, -0.0216], "area_A2": 57.4, "weight": 0.5, "values": {"electron_barrier_eV": 0.562, "hole_barrier_eV": 0.907, "work_function_of_slab_underside_eV": 4.238, "vacuum_level_change_on_adding_sheet_eV": -0.18, "rigid_work_of_separation_J_per_m2": 0.957, "spacing_between_outer_planes_A": 2.358}, "largest_force_eV_per_A": 0.021, "structure_from_learned_potential": {"cell_A": [[4.071, 0.0, 0.0], [0.0, 14.101, 0.0], [0.0, 0.0, 25.41]], "symbols": ["Sb", "Sb", "Sb", "Sb", "Sb", "Sb", "Sb", "Sb", "Ag", "Ag", "Ag", "Ag", "Ag", "Ag", "Ag", "Ag", "Ag", "Ag", "Ag", "Ag", "Ag", "Ag", "Ag", "Ag", "Ag", "Ag", "Ag", "Ag", "Ag", "Ag", "Ag", "Ag", "Ag", "Ag", "Ag", "Ag", "Ag", "Ag"], "positions_A": [[2.038, 12.625, 16.424], [4.073, 13.738, 18.242], [4.058, 16.249, 16.848], [6.092, 17.535, 18.405], [2.046, 19.784, 16.602], [4.082, 20.867, 18.41], [4.053, 23.294, 16.862], [6.084, 24.589, 18.4], [-0.002, 0.005, 14.308], [0.005, 2.821, 14.216], [0.003, 5.626, 14.337], [0.001, 8.455, 14.217], [-0.007, 11.284, 14.344], [2.031, 12.686, 12.86], [2.036, 1.397, 12.843], [2.038, 4.232, 12.841], [2.036, 7.045, 12.854], [2.034, 9.882, 12.842], [0.0, 11.281, 11.36], [0.0, 0.0, 11.36], [0.0, 2.82, 11.36], [0.0, 5.64, 11.36], [0.0, 8.461, 11.36], [2.035, 9.871, 9.885], [2.035, 12.691, 9.885], [2.035, 1.41, 9.885], [2.035, 4.23, 9.885], [2.035, 7.05, 9.885], [0.0, 8.461, 8.366], [0.0, 11.281, 8.366], [0.0, 0.0, 8.366], [0.0, 2.82, 8.366], [0.0, 5.64, 8.366], [2.035, 7.05, 7.0], [2.035, 9.871, 7.0], [2.035, 12.691, 7.0], [2.035, 1.41, 7.0], [2.035, 4.23, 7.0]]}, "structure_after_dft": {"cell_A": [[4.071, 0.0, 0.0], [0.0, 14.101, 0.0], [0.0, 0.0, 25.41]], "symbols": ["Sb", "Sb", "Sb", "Sb", "Sb", "Sb", "Sb", "Sb", "Ag", "Ag", "Ag", "Ag", "Ag", "Ag", "Ag", "Ag", "Ag", "Ag", "Ag", "Ag", "Ag", "Ag", "Ag", "Ag", "Ag", "Ag", "Ag", "Ag", "Ag", "Ag", "Ag", "Ag", "Ag", "Ag", "Ag", "Ag", "Ag", "Ag"], "positions_A": [[2.029, 12.658, 16.301], [4.064, 13.733, 18.137], [4.062, 16.23, 16.782], [6.098, 17.497, 18.311], [2.028, 19.745, 16.521], [4.063, 20.852, 18.298], [4.062, 23.264, 16.777], [6.098, 24.592, 18.241], [-0.001, 0.008, 14.267], [-0.001, 2.828, 14.174], [-0.002, 5.626, 14.292], [-0.001, 8.463, 14.162], [-0.0, 11.278, 14.292], [2.035, 12.689, 12.866], [2.035, 1.398, 12.843], [2.035, 4.235, 12.84], [2.035, 7.044, 12.854], [2.035, 9.89, 12.828], [0.0, 11.281, 11.366], [0.0, 0.0, 11.366], [0.0, 2.82, 11.366], [0.0, 5.64, 11.366], [0.0, 8.461, 11.366], [2.035, 9.871, 9.93], [2.035, 12.691, 9.93], [2.035, 1.41, 9.93], [2.035, 4.23, 9.93], [2.035, 7.05, 9.93], [0.0, 8.461, 8.429], [0.0, 11.281, 8.429], [0.0, 0.0, 8.429], [0.0, 2.82, 8.429], [0.0, 5.64, 8.429], [2.035, 7.05, 7.087], [2.035, 9.871, 7.087], [2.035, 12.691, 7.087], [2.035, 1.41, 7.087], [2.035, 4.23, 7.087]]}}, {"contact_thickness": "7 planes", "contact_strains": [-0.0014, -0.0216], "area_A2": 57.4, "weight": 0.5, "values": {"electron_barrier_eV": 0.696, "hole_barrier_eV": 0.773, "work_function_of_slab_underside_eV": 4.14, "vacuum_level_change_on_adding_sheet_eV": 0.048, "rigid_work_of_separation_J_per_m2": 0.868, "spacing_between_outer_planes_A": 2.421}, "largest_force_eV_per_A": 0.01, "structure_from_learned_potential": {"cell_A": [[4.071, 0.0, 0.0], [0.0, 14.101, 0.0], [0.0, 0.0, 26.886]], "symbols": ["Sb", "Sb", "Sb", "Sb", "Sb", "Sb", "Sb", "Sb", "Ag", "Ag", "Ag", "Ag", "Ag", "Ag", "Ag", "Ag", "Ag", "Ag", "Ag", "Ag", "Ag", "Ag", "Ag", "Ag", "Ag", "Ag", "Ag", "Ag", "Ag", "Ag", "Ag", "Ag", "Ag", "Ag", "Ag", "Ag", "Ag", "Ag", "Ag", "Ag", "Ag", "Ag", "Ag"], "positions_A": [[2.037, 12.63, 17.894], [4.072, 13.74, 19.714], [4.057, 16.252, 18.323], [6.091, 17.538, 19.878], [2.044, 19.787, 18.076], [4.079, 20.868, 19.886], [4.051, 23.295, 18.337], [6.082, 24.594, 19.872], [-0.002, 0.004, 15.783], [0.004, 2.82, 15.69], [0.002, 5.626, 15.815], [0.001, 8.456, 15.693], [-0.008, 11.284, 15.82], [2.031, 12.687, 14.336], [2.036, 1.398, 14.316], [2.038, 4.232, 14.317], [2.036, 7.044, 14.331], [2.034, 9.882, 14.316], [0.0, 11.281, 12.842], [0.0, 0.0, 12.842], [0.0, 2.82, 12.842], [0.0, 5.64, 12.842], [0.0, 8.461, 12.842], [2.035, 9.871, 11.348], [2.035, 12.691, 11.348], [2.035, 1.41, 11.348], [2.035, 4.23, 11.348], [2.035, 7.05, 11.348], [0.0, 8.461, 9.892], [0.0, 11.281, 9.892], [0.0, 0.0, 9.892], [0.0, 2.82, 9.892], [0.0, 5.64, 9.892], [2.035, 7.05, 8.358], [2.035, 9.871, 8.358], [2.035, 12.691, 8.358], [2.035, 1.41, 8.358], [2.035, 4.23, 8.358], [0.0, 5.64, 7.0], [0.0, 8.461, 7.0], [0.0, 11.281, 7.0], [0.0, 0.0, 7.0], [0.0, 2.82, 7.0]]}, "structure_after_dft": {"cell_A": [[4.071, 0.0, 0.0], [0.0, 14.101, 0.0], [0.0, 0.0, 26.886]], "symbols": ["Sb", "Sb", "Sb", "Sb", "Sb", "Sb", "Sb", "Sb", "Ag", "Ag", "Ag", "Ag", "Ag", "Ag", "Ag", "Ag", "Ag", "Ag", "Ag", "Ag", "Ag", "Ag", "Ag", "Ag", "Ag", "Ag", "Ag", "Ag", "Ag", "Ag", "Ag", "Ag", "Ag", "Ag", "Ag", "Ag", "Ag", "Ag", "Ag", "Ag", "Ag", "Ag", "Ag"], "positions_A": [[2.027, 12.631, 17.844], [4.062, 13.741, 19.612], [4.057, 16.26, 18.285], [6.092, 17.467, 19.866], [2.024, 19.741, 18.11], [4.06, 20.853, 19.849], [4.058, 23.256, 18.31], [6.092, 24.572, 19.789], [-0.0, 0.006, 15.74], [-0.0, 2.834, 15.651], [-0.001, 5.636, 15.775], [0.0, 8.464, 15.662], [-0.0, 11.284, 15.748], [2.036, 12.693, 14.305], [2.035, 1.399, 14.298], [2.035, 4.246, 14.297], [2.035, 7.049, 14.315], [2.035, 9.881, 14.287], [0.0, 11.281, 12.835], [0.0, 0.0, 12.835], [0.0, 2.82, 12.835], [0.0, 5.64, 12.835], [0.0, 8.461, 12.835], [2.035, 9.871, 11.352], [2.035, 12.691, 11.352], [2.035, 1.41, 11.352], [2.035, 4.23, 11.352], [2.035, 7.05, 11.352], [0.0, 8.461, 9.916], [0.0, 11.281, 9.916], [0.0, 0.0, 9.916], [0.0, 2.82, 9.916], [0.0, 5.64, 9.916], [2.035, 7.05, 8.396], [2.035, 9.871, 8.396], [2.035, 12.691, 8.396], [2.035, 1.41, 8.396], [2.035, 4.23, 8.396], [0.0, 5.64, 7.05], [0.0, 8.461, 7.05], [0.0, 11.281, 7.05], [0.0, 0.0, 7.05], [0.0, 2.82, 7.05]]}}], "notes_on_the_results": {"notes": ["some of the sheet's atoms lie about a bond's length from the contact's, so mixed states may lie in its gap"]}, "run_times": ["starting structure from the learned potential PET-MAD, 2 runs (38 to 43 atoms): 27 to 33 s each on 16 vCPUs (AMD EPYC, Intel Xeon).", "r²SCAN+rVV10 relaxation in our DFT code, 2 runs (38 to 43 atoms): 165 to 216 s each on 16 vCPUs (AMD EPYC).", "r²SCAN+rVV10 single point in our DFT code, 2 runs (38 to 43 atoms): 97 to 463 s each on 16 vCPUs (AMD EPYC, Intel Xeon).", "r²SCAN+rVV10 single points on the whole and its two parts in our DFT code (38 atoms): 77 s on 16 vCPUs (AMD EPYC).", "r²SCAN+rVV10 single points on the whole and its two parts in our DFT code (43 atoms): 168 s on 16 vCPUs (AMD EPYC).", "single point in r²SCAN+rVV10, in our DFT code, 2 runs (30 to 35 atoms): 67 to 195 s each on 8 vCPUs (AMD EPYC, Intel Xeon)."]}